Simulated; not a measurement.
{"formula": "Sc2(SeO3)3", "space_group": "P6_3/m", "property": "point defect", "of": {"defect": "S on O's site", "site": ["O", "12i", 0.1678, 0.7489, 0.5783]}, "method": {"name": "HSE06 supercell at one k-point, with the atoms held where r²SCAN left them after a search in PBEsol, and corrected for its size", "program": "VASP 6.6.1, with our DFT code for the band gap and the permittivities, and pydefect 0.10.1 for the correction"}, "notes": ["No charge more positive than +4 was calculated, though it may reach one, so a level may be missing. An electron that might trap itself beside it wasn't sought. Only the nearest neighbours are listed, so longer bonds may be left out.", "The remaining notes are on the crystal's structure and ground state.", "The gap in r²SCAN is typically 20 to 30% too narrow, by our tests."], "caution": "Some of these results are doubtful; see the notes after them.", "values": {"host_band_gap_eV": 5.71, "stable_charges": [4, 3, 2, 0, -2], "further_charges_may_be_stable": true, "transition_levels": [{"charges": "+4/+3", "above_valence_band_eV": 1.18, "below_conduction_band_eV": 4.53}, {"charges": "+3/+2", "above_valence_band_eV": 1.56, "below_conduction_band_eV": 4.15}, {"charges": "+2/0", "above_valence_band_eV": 1.62, "below_conduction_band_eV": 4.1}, {"charges": "0/-2", "above_valence_band_eV": 4.43, "below_conduction_band_eV": 1.28}]}, "structure": {"cell": {"a": 8.187, "c": 7.671}, "sites": [["Sc", "4f", "1/3", "2/3", 0.0449], ["Se", "6h", 0.3018, 0.0319, 0.25], ["O", "6h", 0.1275, 0.509, 0.25], ["O", "12i", 0.1678, 0.7489, 0.5783]], "relaxed_in": "r²SCAN", "starting_structure": "a measured one from the Crystallography Open Database"}, "ground_state": {"method": "r²SCAN", "program": "our DFT code", "energy_above_hull_meV_per_atom": 0, "magnetic_order": "none"}, "notes_on_the_results": {"notes": ["Charges from +4 to −2 were calculated, in a supercell of 84 atoms whose images lie 11.2 Å apart. There, at one mean-value k-point, away from Γ, VASP relaxed 30 defect structures with PBEsol, and then, with r²SCAN, the best at each charge that the defect held. A relaxation stops, often at its first step in the second functional, once it is predicted to gain under 4 meV more in the first or 8 meV in the second, and that gain is counted. One that runs out of steps may have up to 50 meV left. The size correction (after Kumagai and Oba) uses a static permittivity of 7.5 to 9.1 by axis. Of two sites it is on the one that is lowest at a charge of 0, by 0.35 eV in PBEsol. Its other charges were started only there, and on another site its levels may differ.", "VASP then ran HSE06 on seven of the defect's structures and on the perfect cell, with the atoms held. Those are the states that were stable in r²SCAN or might become so, and the hybrid hasn't tested any other charge. The valence-band top is the perfect cell's highest level, moved by r²SCAN's step from its k-point to the true top, and the gap of 5.7 eV is HSE06's by our DFT code.", "As the Fermi level rises through the gap, the defect's charge goes from +4 to +3, then +2, then 0, then −2. (+4/+3) lies 1.18 eV above the valence-band top and 4.53 eV below the conduction-band bottom. (+3/+2) lies 1.56 eV above the valence-band top and 4.15 eV below the conduction-band bottom. (+2/0) lies 1.62 eV above the valence-band top and 4.10 eV below the conduction-band bottom. It takes more than one electron at once (negative U), and there the charge +1 lies 0.32 eV higher. (0/−2) lies 4.43 eV above the valence-band top and 1.28 eV below the conduction-band bottom. It takes more than one electron at once (negative U), and there the charge −1 lies 0.79 eV higher.", "Counting from the valence-band top, the study from r²SCAN's energies, in the same gap, has (+4/+3) at 1.19 eV; (+3/+2) at 1.45 eV; (+2/0) at 1.58 eV; (0/−2) at 4.21 eV.", "At a charge of 0, it has 1 Se at 2.13 Å and 1 Sc at 2.60 Å, where O had 1 Se at 1.68 Å and 1 Sc at 2.02 Å, and lies 0.7 Å off the site. At a charge of −2, it has 2 Sc at 2.60 Å, 3 Se at 2.63 to 2.97 Å and 4 O at 2.88 to 3.05 Å, where O had 1 Se at 1.68 Å, 1 Sc at 2.02 Å and 1 O at 2.94 Å, and lies 1.9 Å off the site, and one O atom has moved 1.5 Å away from the defect's site. At a charge of +2, it has 1 O at 1.66 Å, where O had 1 Se at 1.68 Å and 1 Sc at 2.02 Å (of which 1 Sc is now 3.06 Å away and 1 Se is now 2.35 Å away), and lies 1.2 Å off the site. At a charge of +3, with one unpaired electron and 76% of the atoms' spin on one S and two O, it has 2 O at 1.51 Å, where O had 1 Se at 1.68 Å and 1 Sc at 2.02 Å (of which 1 Sc is now 3.51 Å away and 1 Se is now 2.74 Å away), and lies 1.6 Å off the site, and one O atom has moved 2.7 Å towards the defect's site. At a charge of +4, it has 2 O at 1.48 Å, where O had 1 Se at 1.68 Å and 1 Sc at 2.02 Å (of which 1 Sc is now 3.58 Å away and 1 Se is now 2.59 Å away), and lies 1.7 Å off the site, and one O atom has moved 2.5 Å towards the defect's site.", "At a charge of +3, HSE06 leaves a force of 1.1 eV/Å, net of any in the perfect cell, on an atom, so that state might gain up to some tenths of an eV by relaxing.", "At a charge of −2 at least one starting structure didn't settle, or rearranged the whole cell, and is left out.", "HSE06 often makes so wide a gap too narrow, by a few tenths of an eV or, in the widest, by over 2 eV, so levels may lie further from one edge or both than is given, and one just inside the true gap may be missed."], "on_the_method": {"known_error": "This sort of defect wasn't checked systematically, but donors' levels deeper than 0.1 eV were 0.3 eV from measured ones on average, and anion vacancies' 0.5 eV."}}, "run_times": {"this_property": ["Our DFT code, r²SCAN single point (28 atoms, 3×3×3 k-mesh): 9 s on 4 vCPUs (Intel Xeon 6975P-C).", "Our DFT code, HSE06 single point with band energies (28 atoms, 3×3×3 k-mesh, bands at 1 k-point): 2.0 min on 16 vCPUs (Intel Xeon).", "Our DFT code, r²SCAN single point with band energies (28 atoms, 4×4×4 k-mesh, bands at 4 k-points): 30 s on 4 vCPUs (Intel Xeon).", "Our DFT code, r²SCAN DFPT Γ-point phonons, permittivity and Born charges with their ground state (28 atoms, 3×3×3 k-mesh, further k-points of its own for the field's response): 78 s on 16 vCPUs (AMD EPYC).", "pydefect, finite-size charge corrections, 37 runs: 1 to 4 s each on 4 vCPUs (AMD EPYC), summing to 97 s.", "Its runs, timed or not, include those on the perfect crystal, and the semilocal search for the defect's structures."]}}